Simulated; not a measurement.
{"material": "amorphous SiO₂/largely crystalline HfO₂ with an oxide layer of 75% La and 25% Ba", "family": "dipole layers between amorphous silica and largely crystalline hafnia", "design": {"dopant": "La", "codopant": "Ba", "share": 25}, "added_cations_1e14_per_cm2": {"Ba": 1.81, "La": 5.44}, "method": "Learned potentials made this structure. NEP89 quenched the two films, and PET-MAD relaxed them, and then, with every mass set to 25 u, melted the middle of the stack at 5000 K, held it at 3200 K for 4.5 ps, cooled it to 1400 K in 9 ps and then to 100 K, and relaxed it. r²SCAN at 500 eV (PAW, Γ point, dipole correction) then relaxed it for up to 12 steps, towards 0.12 eV/Å. Atoms tagged 0 stayed where the potentials put them, and those tagged 2 moved as one body. The undoped stacks' and crystalline oxides' values were calculated beforehand in the DFT code, with the same PAW files. A threshold shift is the vacuum step of a blank, which is the same stack with a layer of HfO₂, less this stack's.", "check_against_measurements": "This method missed its check: for six elements, differences between mean shifts were 0.32 V off, where 0.25 was allowed and predicting no change gives 0.44. That supports a large change's direction, and not its size. The other quantities are unchecked. No measured shift was compared for Ba.", "limits": "There is no silicon channel, gate metal or fixed charge, and the layer was put at the interface by hand. The potentials have no explicit long-range electrostatics. PET-MAD's energies favour large dipoles more than r²SCAN's do, so it probably exaggerates differences between layers. The slab's free faces can set its gap. The melt's height is fixed by an assumed volume for each oxide, which the added thickness mostly repeats.", "note": "This is one small glass. Its step scatters from glass to glass by 0.6 to 1.2 V, depending on the layer, so only the mean of many is a prediction. A state's shares are as the DFT code divides it among the atoms, and another division would give other shares.", "zero_of_the_shifts": "The blank only adds HfO₂ to HfO₂, which should shift nothing, yet its vacuum step lies 0.26 ± 0.05 V from that of the stack with no layer, for an unknown cause. So the zero of these shifts is unsure by about that much, and those from the blank were mostly more negative than the measured ones.", "threshold_shift_of_all_cells_V": {"mean": -0.888, "standard_error": 0.074, "cells": 128, "mean_from_the_stack_with_no_layer": -0.624}, "r2SCAN": {"vacuum_step_hafnia_less_silica_eV": -0.949, "slab_gap_eV": 4.569, "highest_filled_state_shares": {"O": 0.95, "Si": 0.0, "Hf": 0.04, "Ba": 0.0, "La": 0.0}, "lowest_empty_state_shares": {"O": 0.43, "Si": 0.02, "Hf": 0.45, "Ba": 0.01, "La": 0.08}, "threshold_shift_V": -0.341, "largest_force_left_eV_per_angstrom": 0.042, "dopants": {"Ba": {"effective_coordination_number": 5.43, "oxygen_bond_angstrom": 2.677, "share_of_its_oxygens_on_Si": 0.36, "share_of_its_oxygens_on_Hf": 0.55}, "La": {"effective_coordination_number": 5.33, "oxygen_bond_angstrom": 2.425, "share_of_its_oxygens_on_Si": 0.54, "share_of_its_oxygens_on_Hf": 0.5}}, "Si_O_Si_bridges": 42, "oxygens_on_one_Si": 12, "O_O_bonds": 0}, "structure_from_the_learned_potentials": {"cell_angstrom": [10.5, 10.5, 30.0], "elements": "O Si O Si O O O Si Si Si Si O O O O O O O Si O O O O O O O O Si Si O O O Si Si Si Si O O O O O Si O Si Si O O Si O O O Si Si Si O O Si O O O O O O O O O O Si Si O O Si O O O Hf Hf O O O O Hf Hf O O Hf O O O Hf Hf O Hf O O O O O O Hf Hf Hf O Hf Hf O O O O O O O O O Hf Hf Hf O O O O Hf Hf O O O Hf O O Hf O Hf Hf O Hf O O O O Hf O O O O O O Ba O O La La La O La La O O O La O O O Ba", "tags": "0001110010001000011100110010001011000011000011100001111111001111101111101221112211222212211111211122221112111111111222212222221111212121221222221111111111111111111", "positions_angstrom": [[5.39, 8.342, 6.011], [2.246, 3.444, 6.095], [2.34, 6.485, 8.079], [3.588, 9.027, 11.033], [9.145, 5.273, 10.897], [7.325, 4.172, 16.99], [1.194, 2.421, 5.377], [0.856, 8.887, 6.593], [8.94, 4.124, 9.722], [4.861, 2.137, 6.709], [2.404, 6.354, 6.45], [0.125, 1.775, 7.702], [9.436, 9.46, 10.691], [1.341, 10.381, 6.156], [5.27, 7.155, 8.326], [6.27, 3.005, 6.721], [5.158, 4.375, 8.57], [3.449, 4.18, 12.858], [1.777, 0.901, 11.206], [5.059, 8.62, 10.498], [3.773, 2.955, 5.802], [7.704, 4.504, 8.605], [9.314, 9.372, 13.461], [3.712, 8.773, 12.623], [3.962, 6.274, 6.081], [1.108, 8.76, 8.191], [2.501, 8.061, 10.297], [6.443, 4.4, 7.574], [5.823, 9.786, 6.625], [7.312, 9.922, 6.036], [10.464, 7.442, 12.103], [1.628, 7.661, 5.855], [4.216, 9.561, 13.947], [7.095, 1.838, 10.909], [0.986, 2.712, 8.682], [5.941, 8.342, 9.182], [6.418, 5.698, 6.582], [5.719, 9.681, 8.253], [3.176, 0.104, 10.875], [3.186, 8.911, 15.116], [4.353, 1.982, 8.26], [0.433, 1.247, 6.199], [5.031, 0.62, 6.151], [8.786, 10.09, 6.588], [2.8, 7.375, 15.687], [7.256, 0.382, 10.23], [4.069, 0.659, 14.05], [1.553, 7.498, 9.092], [9.752, 8.802, 6.325], [9.444, 0.815, 5.737], [1.853, 4.984, 5.76], [2.422, 3.822, 11.715], [0.071, 6.072, 11.167], [10.158, 9.108, 12.106], [0.893, 10.246, 12.005], [1.875, 2.271, 12.133], [7.631, 4.131, 15.394], [3.223, 3.594, 10.262], [0.121, 3.906, 9.33], [8.699, 10.322, 8.204], [7.508, 8.302, 9.518], [8.358, 2.77, 10.411], [5.746, 9.174, 14.432], [0.334, 6.693, 9.697], [1.337, 1.566, 9.797], [2.088, 3.343, 7.694], [1.233, 4.987, 11.614], [8.264, 9.764, 9.649], [4.552, 3.125, 9.424], [5.671, 2.589, 10.503], [7.004, 1.614, 12.483], [5.295, 6.881, 6.725], [8.887, 5.811, 18.614], [7.868, 0.566, 24.619], [7.54, 9.316, 22.805], [5.17, 5.723, 20.487], [8.248, 0.904, 18.016], [0.91, 7.573, 20.955], [10.308, 0.571, 24.568], [5.011, 9.323, 22.609], [6.754, 0.394, 16.74], [2.26, 4.235, 19.215], [1.177, 4.066, 23.094], [2.617, 4.065, 24.62], [5.058, 7.571, 24.567], [9.013, 5.817, 24.194], [9.014, 4.14, 20.641], [7.868, 4.066, 24.623], [2.29, 2.316, 22.806], [10.245, 2.407, 20.372], [7.743, 7.605, 18.221], [1.257, 7.018, 15.424], [7.727, 4.103, 19.018], [6.328, 0.517, 21.046], [2.618, 0.566, 24.62], [8.92, 7.462, 16.494], [9.05, 0.749, 20.118], [0.961, 0.526, 20.945], [7.54, 2.318, 22.807], [3.762, 5.816, 24.195], [3.763, 9.315, 24.194], [6.427, 4.068, 23.095], [0.892, 5.928, 18.944], [9.985, 5.965, 20.468], [9.912, 9.422, 20.344], [2.29, 9.316, 22.806], [4.173, 0.825, 19.744], [5.892, 7.539, 21.017], [7.418, 2.68, 14.793], [1.041, 4.147, 20.92], [1.466, 2.303, 19.132], [6.353, 4.082, 20.947], [9.282, 2.766, 18.52], [3.337, 9.033, 19.913], [5.407, 2.253, 20.41], [1.176, 0.567, 23.095], [9.014, 2.317, 24.196], [10.308, 4.072, 24.564], [10.262, 2.324, 22.61], [8.842, 7.671, 20.339], [7.868, 7.566, 24.62], [1.178, 7.567, 23.092], [9.013, 9.316, 24.195], [2.617, 7.565, 24.618], [10.262, 9.326, 22.608], [10.261, 5.825, 22.609], [5.224, 9.417, 20.494], [2.671, 0.289, 17.334], [6.328, 5.79, 18.893], [2.121, 7.604, 19.248], [2.29, 5.815, 22.806], [2.284, 0.406, 19.253], [6.427, 7.567, 23.094], [6.738, 2.268, 18.948], [6.427, 0.566, 23.094], [6.329, 7.483, 16.702], [7.54, 5.816, 22.808], [10.309, 7.572, 24.565], [0.889, 9.296, 18.917], [3.763, 2.316, 24.196], [5.012, 2.322, 22.612], [5.058, 4.071, 24.567], [5.058, 0.568, 24.566], [5.011, 5.825, 22.61], [9.342, 0.871, 16.346], [6.426, 5.066, 14.741], [2.233, 2.161, 15.639], [8.789, 9.419, 18.417], [6.166, 8.981, 18.836], [10.452, 5.543, 16.676], [7.768, 0.494, 14.555], [7.33, 7.214, 14.746], [4.157, 3.72, 19.637], [4.835, 5.006, 16.771], [5.194, 2.924, 13.599], [9.011, 4.886, 15.044], [2.208, 4.344, 17.249], [2.878, 7.668, 17.337], [4.923, 9.608, 16.957], [3.356, 6.089, 19.771], [3.929, 6.372, 15.237], [4.449, 3.116, 15.701], [0.3, 9.348, 16.272]]}, "structure_after_r2SCAN": {"cell_angstrom": [10.5, 10.5, 30.0], "elements": "O Si O Si O O O Si Si Si Si O O O O O O O Si O O O O O O O O Si Si O O O Si Si Si Si O O O O O Si O Si Si O O Si O O O Si Si Si O O Si O O O O O O O O O O Si Si O O Si O O O Hf Hf O O O O Hf Hf O O Hf O O O Hf Hf O Hf O O O O O O Hf Hf Hf O Hf Hf O O O O O O O O O Hf Hf Hf O O O O Hf Hf O O O Hf O O Hf O Hf Hf O Hf O O O O Hf O O O O O O Ba O O La La La O La La O O O La O O O Ba", "tags": "0001110010001000011100110010001011000011000011100001111111001111101111101221112211222212211111211122221112111111111222212222221111212121221222221111111111111111111", "positions_angstrom": [[5.39, 8.342, 6.011], [2.246, 3.444, 6.095], [2.34, 6.485, 8.079], [3.615, 9.065, 11.012], [9.161, 5.246, 10.887], [7.915, 4.543, 16.714], [1.194, 2.421, 5.377], [0.856, 8.887, 6.593], [8.956, 4.113, 9.7], [4.861, 2.137, 6.709], [2.404, 6.354, 6.45], [0.125, 1.775, 7.702], [9.492, 9.408, 10.635], [1.341, 10.381, 6.156], [5.27, 7.155, 8.326], [6.27, 3.005, 6.721], [5.158, 4.375, 8.57], [3.414, 4.09, 12.96], [1.816, 0.892, 11.159], [5.071, 8.595, 10.492], [3.773, 2.955, 5.802], [7.704, 4.504, 8.605], [9.383, 9.389, 13.384], [3.853, 9.0, 12.603], [3.962, 6.274, 6.081], [1.108, 8.76, 8.191], [2.507, 8.074, 10.308], [6.443, 4.4, 7.574], [5.823, 9.786, 6.625], [7.312, 9.922, 6.036], [10.496, 7.413, 12.087], [1.628, 7.661, 5.855], [4.533, 9.889, 13.803], [7.142, 1.826, 10.856], [0.986, 2.712, 8.682], [5.941, 8.342, 9.182], [6.418, 5.698, 6.582], [5.719, 9.681, 8.253], [3.2, 0.126, 10.743], [3.592, 9.243, 15.043], [4.353, 1.982, 8.26], [0.433, 1.247, 6.199], [5.031, 0.62, 6.151], [8.786, 10.09, 6.588], [3.267, 7.672, 15.525], [7.284, 0.339, 10.253], [4.337, 0.979, 13.83], [1.553, 7.498, 9.092], [9.752, 8.802, 6.325], [9.444, 0.815, 5.737], [1.853, 4.984, 5.76], [2.44, 3.772, 11.758], [0.1, 6.029, 11.166], [10.229, 9.078, 12.043], [0.957, 10.206, 11.936], [1.846, 2.238, 12.11], [8.119, 4.54, 15.097], [3.279, 3.573, 10.316], [0.121, 3.906, 9.33], [8.699, 10.322, 8.204], [7.512, 8.286, 9.503], [8.41, 2.724, 10.331], [6.085, 9.527, 14.24], [0.354, 6.664, 9.698], [1.349, 1.575, 9.774], [2.088, 3.343, 7.694], [1.26, 4.949, 11.618], [8.285, 9.734, 9.64], [4.571, 3.117, 9.424], [5.736, 2.592, 10.448], [7.091, 1.706, 12.434], [5.295, 6.881, 6.725], [9.413, 6.166, 18.419], [8.41, 0.926, 24.405], [8.082, 9.676, 22.592], [5.711, 6.077, 20.276], [8.756, 1.251, 17.828], [1.455, 7.924, 20.75], [10.85, 0.931, 24.354], [5.553, 9.683, 22.396], [7.238, 0.735, 16.566], [2.803, 4.592, 19.004], [1.719, 4.426, 22.88], [3.159, 4.425, 24.407], [5.6, 7.931, 24.354], [9.555, 6.176, 23.98], [9.545, 4.487, 20.421], [8.41, 4.426, 24.409], [2.832, 2.676, 22.593], [10.787, 2.767, 20.154], [8.265, 7.965, 18.031], [1.708, 7.357, 15.302], [8.27, 4.458, 18.79], [6.878, 0.888, 20.832], [3.16, 0.925, 24.407], [9.431, 7.834, 16.339], [9.592, 1.116, 19.92], [1.495, 0.873, 20.737], [8.082, 2.678, 22.593], [4.304, 6.176, 23.982], [4.305, 9.675, 23.98], [6.969, 4.428, 22.882], [1.419, 6.273, 18.721], [10.53, 6.31, 20.261], [10.452, 9.781, 20.137], [2.832, 9.676, 22.592], [4.69, 1.189, 19.602], [6.446, 7.892, 20.801], [8.005, 3.104, 14.426], [1.576, 4.514, 20.712], [2.008, 2.66, 18.933], [6.896, 4.441, 20.733], [9.822, 3.122, 18.3], [3.924, 9.376, 19.609], [5.948, 2.616, 20.196], [1.718, 0.926, 22.881], [9.556, 2.677, 23.982], [10.85, 4.432, 24.351], [10.804, 2.684, 22.396], [9.394, 8.025, 20.136], [8.41, 7.926, 24.406], [1.72, 7.927, 22.879], [9.555, 9.676, 23.981], [3.159, 7.925, 24.405], [10.804, 9.686, 22.395], [10.803, 6.185, 22.395], [5.774, 9.781, 20.291], [3.199, 0.639, 17.15], [6.854, 6.136, 18.667], [2.66, 7.937, 19.056], [2.832, 6.175, 22.592], [2.823, 0.752, 19.056], [6.969, 7.926, 22.881], [7.267, 2.634, 18.721], [6.969, 0.926, 22.88], [6.817, 7.835, 16.539], [8.082, 6.176, 22.594], [10.851, 7.932, 24.351], [1.434, 9.633, 18.714], [4.305, 2.676, 23.982], [5.554, 2.682, 22.398], [5.6, 4.43, 24.353], [5.6, 0.928, 24.353], [5.553, 6.185, 22.397], [9.817, 1.236, 16.146], [6.839, 5.41, 14.499], [2.72, 2.555, 15.439], [9.332, 9.789, 18.222], [6.741, 9.373, 18.652], [10.888, 5.863, 16.463], [8.146, 0.855, 14.439], [7.842, 7.598, 14.557], [4.711, 4.091, 19.403], [5.347, 5.392, 16.582], [5.597, 3.369, 13.433], [9.427, 5.413, 14.715], [2.766, 4.71, 17.048], [3.456, 7.905, 17.166], [5.379, 9.893, 16.797], [3.877, 6.434, 19.624], [4.364, 6.673, 14.989], [5.018, 3.434, 15.525], [0.816, 9.717, 16.119]]}, "run_times": ["melt and quench of 2 cells with the learned potential PET-MAD, 64 runs (163 atoms): 2,052 to 6,384 s each on 4 vCPUs (AMD EPYC, Intel Xeon).", "r²SCAN relaxation, 128 runs (163 atoms): 150 to 1,364 s each on 16 vCPUs (AMD EPYC, Intel Xeon).", "HSE06 single point, 4 runs (163 atoms): 572 to 714 s each on 16 vCPUs (AMD EPYC)."]}